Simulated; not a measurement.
{"formula": "TlBF4", "space_group": "Pnma", "property": "band gap's change with temperature", "method": {"name": "the non-adiabatic theory of Allen, Heine and Cardona, with r²SCAN's electrons and harmonic phonons from displaced atoms in a supercell", "program": "VASP 6.6.1, with our DFT code for the Born charges and the electronic permittivity; UPET 0.3.1 for the learned potentials; phonopy 4.13.0 to test the phonons; and our own scripts for the force constants, the longest polar waves and Fröhlich's estimate", "known_error": "In our tests on tetrahedral group IV, III–V and II–VI semiconductors, 12 slopes near 300 K were typically 12% off measurement, mostly too gentle, and 15 zero-point shifts 40% off (most against the values in Miglio et al., arXiv:2011.12765), mostly too large in size, but other crystals may err far more: in LiH the method missed nearly all of the gap's measured fall from 0 to 300 K."}, "notes": ["The phonons were calculated in one supercell, of 48 atoms and with one wave vector for its electrons, and interpolated to a mesh of 8×16×12, with a correction for longer polar waves.", "A broadening of the levels by 20 meV leaves the polar phonons' part of the slope unsure by about 20%, and usually too steep.", "With Tl, spin–orbit coupling can change an edge and its shift.", "Each shift, and each change of the cell, is from the static crystal, whose atoms are at rest. A band edge's shift is positive upward in energy. The edges' wave vectors are the ground state's, and a real or warm crystal may order its valleys otherwise. Excitons, spin–orbit coupling and the phonons' anharmonicity are left out.", "Fröhlich's binding, αħω, is what the field of the polar phonons alone would give a carrier at its band edge, and is only for comparison. Its mass is the square of the mean of √m over directions and over the edge's bands, a polar phonon's energy from the edge.", "A band edge's k is in the reciprocal vectors of the cell that is given.", "The remaining notes are on the crystal's structure and ground state.", "Without spin–orbit coupling, the gap in r²SCAN of a halide of Tl or Pb is typically about 10% too narrow.", "With spin–orbit coupling a gap in r²SCAN is usually too narrow, so it needn't be nearer the real one than the gap without."], "caution": "Some of these results are doubtful; see the notes after them.", "structure": {"cell": {"a": 9.136, "b": 5.56, "c": 7.265}, "sites": [["Tl", "4c", 0.1839, 0.25, 0.1653], ["B", "4c", 0.0655, 0.25, 0.6914], ["F", "4c", 0.1807, 0.25, 0.5641], ["F", "4c", 0.4305, 0.25, 0.8968], ["F", "8d", 0.0778, 0.0444, 0.8044]], "relaxed_in": "r²SCAN", "starting_structure": "a measured one from the Crystallography Open Database"}, "values": {"slope_at_300_K_meV_per_K": null, "zero_point_shift_meV": null, "shift_at_300_K_meV": null}, "ground_state": {"method": "r²SCAN", "program": "our DFT code", "energy_above_hull_meV_per_atom": 0, "band_gap_eV": 6.13, "band_gap_with_spin_orbit_eV": 5.81, "magnetic_order": "none"}, "notes_on_the_results": {"notes": ["No value is given.", "In r²SCAN a phonon branch is imaginary or nearly so between the wave vectors that were calculated.", "Either the crystal is close to a distortion or the interpolation fails, and harmonic averages can't be trusted.", "With harmonic phonons, F would move by over 0.25 Å along each axis at 300 K, which is too far for this theory. That rests on its softest modes, which depend on the functional and the supercell.", "The run's numbers follow all the same, and may be far off.", "Relaxed again for the vibrations, in the same cell, the atoms move by up to 0.06 Å.", "At a fixed lattice, zero-point motion moves the valence edge (at Γ) by +434 meV and the conduction edge (at the zone-boundary point k = (0, 0.5, 0.5)) by −194, and so the gap by −628.", "At 300 K these are +1015, −358 and −1373 meV.", "For comparison, the long-range field of polar phonons alone would bind a hole by 402 meV (α = 17, with ⟨√m⟩² = 3.8 electron masses), and an electron by 179 meV (α = 7.5, with ⟨√m⟩² = 0.77 electron masses).", "That is Fröhlich's αħω, with ε∞ = 2.3, ε₀ = 8.9 and a mean polar phonon of 24 meV.", "The phonons' mean energy is 46 meV.", "The atoms' root mean square displacements along one axis at 0 and 300 K are, in pm: B 6.7 and 19.7; F 8.7 and 26.4; Tl 4.8 and 20.2.", "The crystal distorts, or has imaginary modes at rest or under a slight strain, in the learned potential PET-OMAD, which relaxes the structure in place of DFT.", "The thermal expansion is left out, since in the learned potential PET-MAD, which relaxes the structure in place of DFT, the crystal's phonons, averaged over its pulls and pushes, have an imaginary mode of 16i cm⁻¹.", "It may be unstable, or turn so under a slight strain, but a potential can also invent such a mode.", "Without the expansion there are no totals.", "At a fixed lattice, the gap changes by −3.131 meV/K near 300 K.", "None of these shifts is settled.", "Halving that mesh moves the shifts at 0 and 300 K by 65 and 28 meV, and the slope by 0.41 meV/K, so they are rough.", "A hole couples so strongly that it may well trap itself, which this theory leaves out.", "An electron couples so strongly that it may well trap itself, which this theory leaves out.", "Some phonons come out imaginary or next to zero from the interpolation, and the imaginary ones are left out.", "B, F and Tl move so far that anharmonicity, which is left out, probably matters at 300 K.", "A second run, in a wider supercell, could outlast the 20 hours that a run is given here.", "In VASP's runs for the vibrations, the gap between the wave vectors of the ground state's edges is 6.11 eV before any shift.", "The real gap of some compounds of monovalent Tl widens with warming. If this is such a crystal, even the slope's sign may be wrong. After our tests, and with our DFT code, this method gave PbTe +0.03 meV/K in all and −0.08 at a fixed lattice, against a measured +0.3 to +0.5 (quoted in arXiv:1809.02643)."]}, "run_times": {"this_property": ["Our DFT code, r²SCAN single point (24 atoms, 24 k-points): 8 s on 4 vCPUs (AMD EPYC).", "Our DFT code, r²SCAN DFPT permittivity and Born charges with their ground state (24 atoms, 24 k-points, further k-points of its own for the field's response): 14 s on 16 vCPUs (AMD EPYC).", "The learned potential PET-OMAD, relaxation, and quasi-harmonic phonons in supercells (24-atom unit cell): 10 min on 4 vCPUs (AMD EPYC).", "The learned potential PET-MAD, relaxation, and quasi-harmonic phonons in supercells (24-atom unit cell): 8.8 min on 4 vCPUs (AMD EPYC)."]}}